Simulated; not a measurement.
{"formula": "Au5Zn8", "space_group": "I-43m", "property": "surface energy and work function", "of": {"face": "(1 1 0)", "termination": "AuZn, with Au2Zn2 at 0.17 Å beneath it as cut"}, "method": {"name": "r²SCAN on a slab", "program": "dft", "known_error": "In our r²SCAN tests, work functions were 0.2 eV too low on average and up to 0.7 (37 faces of 16 crystals), and five elements' mean surface energies within 21% of measurement; compounds' are untested."}, "notes": ["The surface stress is rough: in our test on one face of a metal, it went from 0.8 to 1.9 N/m with the mesh and the thickness.", "The cut breaks 32.7 Au–Zn (2.61 to 3.29 Å), 9.8 Zn–Zn (2.74 to 2.86 Å) and 3.3 Au–Au (2.76 Å) bonds per nm², for the two new faces together.", "The slab is bare and stoichiometric. A learned potential (PET-OMat) chose its cut and starting positions, from which r²SCAN relaxed it, with its middle held. A reconstruction may have been missed, and no other thickness was tried.", "The values leave out spin–orbit coupling."], "values": {"surface_energy_J_per_m2": 0.98, "work_function_eV": 4.63, "tensile_surface_stress_averaged_over_directions_N_per_m": 1.7, "outer_atoms_move_out_from_slab_middle_A": {"Zn": 0.3, "Au": -0.26}}, "structure": {"cell": {"a": 9.304}, "sites": [["Au", "8c", 0.1894, 0.1894, 0.1894], ["Au", "12e", 0.3517, 0, 0], ["Zn", "8c", 0.3936, 0.3936, 0.3936], ["Zn", "24g", 0.1836, 0.1836, 0.4735]], "relaxed_in": "r²SCAN", "starting_structure": "a measured one from the Crystallography Open Database", "slab": {"atoms": 52, "thickness_A": 13.2, "surface_cell": {"a": 8.06, "b": 8.06, "gamma": 109.5}}}, "ground_state": {"method": "r²SCAN", "program": "dft", "energy_above_hull_meV_per_atom": 26, "magnetic_order": "none"}, "notes_on_the_results": {"notes": ["Relaxing forms new Zn–Zn bonds of 2.81 Å in place of severed ones.", "Another cut of this face gives 0.97 J/m², as the mean of its two sides."]}, "run_times": {"this_property": ["The learned potential PET-OMat, first guess at the structure, which DFT may not use (26 atoms): 12 s on 4 vCPUs (AMD EPYC).", "The learned potential PET-OMat, screening and relaxations of candidate slabs, 5 runs: from 2.3 min (at most 112 atoms, 1 face) to 9.1 min (at most 112 atoms, 5 faces) on 16 vCPUs, summing to 29 min.", "r²SCAN relaxation in a fixed cell, 8 runs (cell with vacuum): from 61 s (52 atoms, 25 k-points, 5 steps) to 4.0 min (78 atoms, 15 k-points, 10 steps) on 16 vCPUs (AMD EPYC), summing to 19 min.", "r²SCAN single point, 11 runs: from 72 s (52 atoms, 49 k-points, cell with vacuum) to 6.0 min (78 atoms, 36 k-points, cell with vacuum) on 16 vCPUs, summing to 34 min.", "Together these used 22 vCPU-hours.", "These runs were for 8 cuts of its faces together."]}}